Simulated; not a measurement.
{"formula": "KCN", "space_group": "Pmmn", "property": "the elastic constants, and the bulk, shear and Young's moduli", "method": {"name": "small strains, starting from the crystal as relaxed in RPBE", "program": "our DFT code", "run_in": "RPBE", "as_run": ["Our DFT code strained the relaxed crystal, in RPBE."], "by_quantity": ["bulk modulus: RPBE, Hill's mean", "elastic constant C₁₁, elastic constant C₁₂, elastic constant C₁₃, elastic constant C₃₃, elastic constant C₄₄, elastic constant C₆₆: RPBE; in the model cell's axes, which needn't be the real crystal's"], "in_general": "The cell is strained slightly along each independent direction, its atoms are relaxed, and the elastic constants are read from the stresses, in the ground state's own method and magnetic order. The moduli are Hill's means for a dense polycrystal at 0 K. They say how a perfect crystal gives at first, and nothing of when it yields or breaks. Our DFT code, VASP or ABINIT gives the forces and stresses, and our own scripts fit the constants to them. Outside our DFT code they also relax the atoms, and they correct VASP's stress for its cutoff.", "caveats": ["At room temperature it is cubic, with its CN ions oriented at random. This is the ordered orthorhombic form that it takes when cold."]}, "notes": ["Our DFT code strained the relaxed crystal, in RPBE."], "caution": "Some of these results are doubtful; see the notes after them.", "values": {"bulk_modulus_in_GPa": 12, "shear_modulus_in_GPa": 4, "Young's_modulus_in_GPa": 12}, "structure": {"origin_choice": 2, "cell": {"a": 4.402, "b": 6.487, "c": 5.449}, "sites": [["K", "2a", 0.25, 0.25, 0.2328], ["C", "2b", 0.25, 0.75, 0.3501], ["N", "2b", 0.25, 0.75, 0.1332]], "relaxed_in": "RPBE", "starting_structure": "a calculated one from the Materials Cloud three-dimensional crystals database, as copied in the data set Massive Atomic Diversity"}, "notes_on_the_results": {"notes": ["Elastic constants in GPa (atoms relaxed under strains of about 1%, x along a and y in the plane of a and b): C₁₁ = 21.0, C₁₂ = 4.5, C₁₃ = 11.0, C₂₂ = 19.3, C₂₃ = 5.8, C₃₃ = 29.5, C₄₄ = 1.0, C₅₅ = 6.2, C₆₆ = 4.9.", "A polycrystal, by Hill's mean: bulk modulus 12.1 GPa, shear modulus 4.3 GPa, Young's modulus 11.6 GPa, Poisson's ratio 0.34. The crystal is so anisotropic that the mean is only a rough guide, since Reuss's and Voigt's bounds put the shear modulus between 3.0 and 5.6 GPa."]}, "run_times": {"this_calculation": ["Our DFT code, RPBE relaxation in a fixed cell for the elastic constants, 7 runs (6 atoms, 120 k-points): from 2 s (1 step) to 16 s (5 steps) on 4 vCPUs, summing to 78 s."]}}